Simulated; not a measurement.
{"formula": "LiCaPaF8", "space_group": "I-4", "property": "effective masses", "method": {"name": "r²SCAN without spin–orbit coupling or phonons, as the bare bands' conductivity masses, averaged over each edge's carriers at 300 K", "program": "The DFT code and BoltzTraP2 26.3.1"}, "notes": ["A carrier's mass is the harmonic mean over directions.", "The distance to the next band is the least at one k-point, among the states within 0.1 eV of the edge.", "Values are capped at 50 mₑ. A heavier mass is only rough, and the interpolation's noise can make it far too light.", "In reality an actinide's 5f bands are much changed by spin–orbit coupling and by correlation, which are left out, so the figures for any edge that is made of them are only a rough guide.", "Coordinates of k are in the reciprocal axes of the conventional cell.", "The remaining notes are on the crystal's structure and ground state.", "Few compounds of Pa have been made, so a missing competing phase is likelier than usual.", "Where empty 5f levels set the gap, that in r²SCAN can be far narrower than a hybrid functional's, and we haven't tested it against measurement.", "With spin–orbit coupling a gap in r²SCAN is usually too narrow, so it needn't be nearer the real one than the gap without."], "caution": "Some of these results are doubtful; see the notes after them.", "structure": {"cell": {"a": 5.262, "c": 10.873}, "sites": [["Li", "2a", 0, 0, 0], ["Ca", "2c", 0, 0.5, 0.25], ["Pa", "2b", 0, 0, 0.5], ["F", "8g", 0.1679, 0.2047, 0.654], ["F", "8g", 0.1733, 0.724, 0.0763]], "relaxed_in": "r²SCAN", "starting_structure": "a calculated one, made by putting other elements into a structure from the Materials Project or the Crystallography Open Database and relaxing it with the learned potential PET-OMat"}, "values": {"electron_mass_mₑ": "over 50", "electron_masses_by_direction_mₑ": {"in the ab plane": "over 50", "along c": "over 50"}, "electron_density_of_states_mass_mₑ": 45, "effective_density_of_conduction_states_at_300_K_per_cm3": 7.6e+21, "conduction_bottom_at": "Γ", "distance_to_the_next_conduction_band_eV": 0.04, "hole_mass_mₑ": 12, "hole_masses_by_direction_mₑ": {"in the ab plane": 18, "along c": 7.3}, "hole_density_of_states_mass_mₑ": 23, "effective_density_of_valence_states_at_300_K_per_cm3": 2.8e+21, "valence_top_at": "near k = (0.11, 0.17, 0)", "distance_to_the_next_valence_band_eV": 0.13}, "ground_state": {"method": "r²SCAN", "program": "dft", "energy_above_hull_meV_per_atom": 0, "magnetic_order": "none"}, "notes_on_the_results": {"notes": ["The conduction band comes within 0.02 eV of its bottom at a point near k = (0.11, 0.17, 0) too.", "Electrons, whose edge lies at Γ: 370 mₑ in the ab plane and 400 along c, with a harmonic mean of 380. Their band comes within 0.02 eV of that edge at a point near k = (0.11, 0.17, 0), where the gap counts as direct. Their density-of-states mass, with all bands and valleys, is 45.2 mₑ. At the edge's own wavevector, the next band lies 0.10 eV higher. Among the states within 0.1 eV of the edge, that vertical distance falls to about 0.04 eV.", "With spin–orbit coupling the conduction bottom is at a point near k = (0.39, 0.07, 0.04), so the electrons' masses may differ from these."], "on_the_method": {"known_error": "We have no test on bands as narrow as its electrons' and holes', whose masses depend strongly on the functional, and whose real carriers often hop as small polarons."}}, "run_times": {"this_property": ["r²SCAN single point with band energies, 3 runs (11 atoms, 75 k-points): from 8 s (bands at 1 k-point) to 19 s (bands at 27 k-points) on 4 vCPUs (Intel Xeon), summing to 45 s.", "r²SCAN single point with band energies, 3 runs (11 atoms, 75 k-points): from 11 s (bands at 155 k-points) to 16 s (bands at 320 k-points) on 16 vCPUs, summing to 39 s.", "BoltzTraP2, band interpolation and Boltzmann transport (11 atoms, 12 bands, 221 irreducible k-points): 13 s on 4 vCPUs (AMD EPYC).", "Together these used 14 vCPU-minutes."]}}